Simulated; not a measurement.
{"formula": "Rb2La2IrO7", "space_group": "R-3c", "property": "band gap", "method": {"name": "HSE06, without phonons or spin–orbit coupling", "program": "dft", "known_error": "In our one test on a magnet of a 4d or 5d metal HSE06's gap was about 2 eV wider than the measured one, and in 44 magnetic insulators of 3d metals it missed by 0.7 eV on average."}, "notes": ["Whether the gap is direct is judged in the zone of the magnetic cell, which is twice as large as the crystal's primitive cell and folds its bands.", "Spin–orbit coupling, which is left out, may change this gap.", "The remaining notes are on the crystal's structure and ground state.", "The magnetic orders were compared without spin–orbit coupling, which is strong on Ir, and can change which is lowest.", "r²SCAN can choose the wrong magnetic order, or give one to a crystal that really has none."], "caution": "The crystal's structure or ground state is in some doubt; see the notes after the results.", "structure": {"cell": {"a": 5.763, "c": 39.646}, "sites": [["Rb", "12c", 0, 0, 0.087], ["La", "12c", 0, 0, 0.1918], ["Ir", "6b", 0, 0, 0], ["O", "6a", 0, 0, 0.25], ["O", "36f", 0.0183, 0.4345, 0.1929]], "relaxed_in": "r²SCAN", "starting_structure": "a guess, made by putting other elements into another crystal's structure, and relaxing or resizing it with learned potentials"}, "values": {"band_gap_eV": 2.23, "gap_type": "indirect, but nearly direct", "least_direct_gap_eV": 2.24, "band_gap_with_spin_orbit_eV": null}, "ground_state": {"method": "r²SCAN", "program": "dft", "energy_above_hull_meV_per_atom": 0, "band_gap_eV": 1.07, "band_gap_with_spin_orbit_eV": 0.91, "magnetic_order": "antiferromagnetic"}, "notes_on_the_results": {"notes": ["HSE06 with spin–orbit coupling isn't set up here for magnets. The change that the coupling makes in r²SCAN would leave a gap of 2.07 eV, but what it does to this partly filled shell there needn't hold in HSE06.", "The remaining notes are on the crystal's structure and ground state.", "The ground state's band edges weren't searched for again with spin–orbit coupling, so its gap with that may be too wide."]}, "run_times": {"this_property": ["HSE06 single point with band energies (48 atoms, 12 k-points, bands at 7 k-points, spin-polarised): 4.2 min on 32 vCPUs (Intel Xeon)."]}}